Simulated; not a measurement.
{"material": "amorphous SiO₂/largely crystalline HfO₂ with an oxide layer of 75% Ta and 25% Al", "family": "dipole layers between amorphous silica and largely crystalline hafnia", "design": {"dopant": "Al", "codopant": "Ta", "share": 75}, "added_cations_1e14_per_cm2": {"Al": 1.81, "Ta": 5.44}, "method": "Learned potentials made this structure. NEP89 quenched the two films, and PET-MAD relaxed them, and then, with every mass set to 25 u, melted the middle of the stack at 5000 K, held it at 3200 K for 4.5 ps, cooled it to 1400 K in 9 ps and then to 100 K, and relaxed it. r²SCAN at 500 eV (PAW, Γ point, dipole correction) then relaxed it for up to 12 steps, towards 0.12 eV/Å. Atoms tagged 0 stayed where the potentials put them, and those tagged 2 moved as one body. The undoped stacks' and crystalline oxides' values were calculated beforehand in the DFT code, with the same PAW files. A threshold shift is the vacuum step of a blank, which is the same stack with a layer of HfO₂, less this stack's.", "check_against_measurements": "This method missed its check: for six elements, differences between mean shifts were 0.32 V off, where 0.25 was allowed and predicting no change gives 0.44. That supports a large change's direction, and not its size. The other quantities are unchecked. Measured with Al alone, in other stacks: +40 mV for each 10¹⁴/cm² (Suarez-Segovia et al., IEEE Electron Device Letters), and +0.12 V for 0.56 nm of its oxide (Zheng et al., IEEE Transactions on Electron Devices, 2022).", "limits": "There is no silicon channel, gate metal or fixed charge, and the layer was put at the interface by hand. The potentials have no explicit long-range electrostatics. PET-MAD's energies favour large dipoles more than r²SCAN's do, so it probably exaggerates differences between layers. The slab's free faces can set its gap. The melt's height is fixed by an assumed volume for each oxide, which the added thickness mostly repeats.", "note": "This is one small glass. Its step scatters from glass to glass by 0.6 to 1.2 V, depending on the layer, so only the mean of many is a prediction. A state's shares are as the DFT code divides it among the atoms, and another division would give other shares.", "zero_of_the_shifts": "The blank only adds HfO₂ to HfO₂, which should shift nothing, yet its vacuum step lies 0.26 ± 0.05 V from that of the stack with no layer, for an unknown cause. So the zero of these shifts is unsure by about that much, and those from the blank were mostly more negative than the measured ones.", "threshold_shift_of_all_cells_V": {"mean": 0.017, "standard_error": 0.079, "cells": 126, "mean_from_the_stack_with_no_layer": 0.278}, "r2SCAN": {"vacuum_step_hafnia_less_silica_eV": -1.952, "slab_gap_eV": 3.494, "highest_filled_state_shares": {"Si": 0.02, "O": 0.95, "Hf": 0.02, "Ta": 0.01, "Al": 0.0}, "lowest_empty_state_shares": {"Si": 0.0, "O": 0.37, "Hf": 0.11, "Ta": 0.52, "Al": 0.0}, "threshold_shift_V": 0.035, "largest_force_left_eV_per_angstrom": 0.084, "dopants": {"Al": {"effective_coordination_number": 3.97, "oxygen_bond_angstrom": 1.769, "share_of_its_oxygens_on_Si": 0.25, "share_of_its_oxygens_on_Hf": 0.75}, "Ta": {"effective_coordination_number": 5.13, "oxygen_bond_angstrom": 1.946, "share_of_its_oxygens_on_Si": 0.17, "share_of_its_oxygens_on_Hf": 0.9}}, "Si_O_Si_bridges": 43, "oxygens_on_one_Si": 10, "O_O_bonds": 0}, "structure_from_the_learned_potentials": {"cell_angstrom": [10.5, 10.5, 29.0], "elements": "Si Si O O Si O Si O O O O O Si O O O Si O O O O Si O O Si O O O O O Si O O O O O O Si O O Si O O O Si O O O O O O Si O Si O O O Si O Si Si O Si Si Si Si Si O Si O Si O O O O Hf O Hf O O Hf O O Hf Hf Hf O Hf Hf O Hf O O O O O O O O Hf Hf O O O Hf Hf O Hf O O O O O Hf O O Hf Hf O O O Hf O O O O O Hf O O O Hf Hf O O O O Hf Hf Hf O O O O Ta Ta Al O O Ta O Ta O O O O O O O Al O O O O O O Ta O Ta O", "tags": "11101100101010010100111100111001100011101110011100100000011110100000011022212222111112112111122221212221221222112112221111211121112221221121212111111111111111111111111111", "positions_angstrom": [[8.889, 8.565, 10.933], [0.675, 4.418, 11.532], [9.676, 9.928, 10.96], [8.092, 8.083, 7.531], [0.204, 2.812, 8.858], [2.156, 5.111, 14.452], [3.524, 4.917, 7.556], [3.116, 3.634, 6.612], [1.528, 10.289, 9.933], [4.098, 6.416, 5.064], [4.405, 3.498, 11.095], [0.769, 2.7, 5.635], [0.306, 0.505, 10.705], [2.774, 8.664, 6.034], [2.64, 6.227, 7.197], [7.605, 1.215, 9.449], [5.498, 5.743, 5.697], [0.473, 3.996, 9.957], [1.29, 6.825, 5.109], [4.812, 10.078, 5.628], [3.505, 8.647, 10.206], [4.414, 4.931, 10.358], [9.506, 7.684, 9.75], [3.724, 0.813, 10.559], [6.309, 0.128, 5.823], [5.06, 5.32, 7.203], [7.09, 6.507, 13.427], [2.09, 3.899, 12.15], [3.411, 4.674, 9.118], [6.863, 2.955, 7.266], [2.055, 2.389, 6.592], [5.196, 2.174, 8.991], [0.751, 0.911, 16.641], [10.346, 6.828, 7.45], [1.585, 2.335, 8.15], [8.13, 5.674, 8.544], [0.531, 1.279, 12.129], [7.525, 2.016, 10.862], [6.063, 1.64, 11.464], [6.619, 6.899, 5.641], [9.827, 2.116, 12.895], [10.161, 1.579, 9.702], [5.9, 5.409, 9.95], [3.594, 10.123, 8.064], [2.75, 7.057, 5.804], [9.995, 3.743, 12.541], [7.656, 3.517, 10.249], [8.221, 5.743, 11.245], [6.418, 1.572, 5.063], [9.166, 7.465, 5.209], [8.48, 1.698, 12.099], [3.431, 10.082, 6.457], [10.021, 4.987, 5.698], [7.791, 7.989, 5.923], [2.642, 0.963, 6.093], [6.151, 4.342, 5.089], [6.517, 0.387, 7.408], [3.711, 7.723, 11.499], [2.533, 7.875, 12.62], [3.109, 10.118, 9.635], [4.784, 2.025, 10.559], [9.66, 3.036, 7.619], [7.499, 5.104, 9.981], [9.029, 7.041, 8.37], [10.364, 6.546, 5.839], [6.956, 3.012, 5.633], [6.589, 1.735, 8.293], [8.534, 3.008, 5.236], [9.867, 3.431, 6.044], [6.167, 3.618, 16.416], [2.61, 3.651, 13.69], [7.341, 9.453, 5.37], [5.961, 7.447, 23.93], [8.353, 9.196, 21.923], [3.153, 0.446, 23.878], [5.346, 4.108, 18.054], [5.632, 2.197, 22.119], [9.77, 0.443, 22.408], [5.96, 0.447, 23.931], [3.104, 9.198, 21.921], [7.321, 9.974, 15.904], [4.249, 7.455, 20.208], [1.687, 7.557, 19.795], [3.302, 2.05, 19.649], [4.783, 2.322, 15.671], [7.105, 9.196, 23.508], [9.428, 7.748, 20.177], [8.005, 2.307, 19.867], [4.519, 7.447, 22.404], [6.736, 3.634, 19.409], [3.008, 9.16, 19.841], [6.91, 9.451, 14.025], [1.447, 2.595, 19.117], [5.632, 5.696, 22.118], [3.103, 2.198, 21.921], [0.711, 0.443, 23.934], [3.103, 5.7, 21.922], [7.119, 0.567, 20.092], [8.401, 3.948, 23.882], [9.127, 6.035, 13.01], [1.856, 5.694, 23.509], [5.96, 3.948, 23.932], [0.381, 9.195, 22.121], [3.977, 5.926, 18.089], [7.106, 5.696, 23.509], [1.856, 2.194, 23.509], [0.36, 5.938, 11.85], [7.105, 2.196, 23.509], [0.711, 3.945, 23.937], [3.152, 3.946, 23.877], [6.041, 8.557, 16.561], [1.38, 5.236, 18.753], [8.353, 2.198, 21.924], [2.971, 5.872, 19.89], [1.93, 0.075, 18.805], [3.153, 7.447, 23.88], [9.769, 7.444, 22.409], [4.52, 3.948, 22.404], [4.114, 0.322, 20.328], [4.147, 3.239, 13.973], [0.376, 8.983, 17.654], [0.002, 7.022, 18.678], [0.381, 5.695, 22.122], [6.387, 1.094, 15.711], [1.748, 2.509, 14.384], [9.218, 9.461, 15.332], [0.38, 2.195, 22.124], [2.385, 5.25, 16.601], [3.924, 4.013, 20.123], [9.648, 3.686, 20.261], [0.713, 7.444, 23.934], [1.858, 9.193, 23.508], [9.769, 3.944, 22.41], [3.683, 8.78, 17.918], [8.402, 7.447, 23.883], [8.402, 0.445, 23.881], [0.876, 6.703, 16.728], [2.369, 9.971, 16.723], [4.52, 0.448, 22.406], [8.016, 9.345, 19.837], [5.631, 9.197, 22.118], [9.828, 0.281, 20.135], [8.353, 5.699, 21.924], [9.348, 2.146, 18.182], [2.099, 7.212, 14.292], [5.337, 7.598, 17.953], [8.144, 6.01, 16.999], [4.985, 8.212, 12.329], [8.544, 10.155, 17.916], [10.033, 7.888, 15.824], [3.578, 3.751, 16.664], [6.807, 8.173, 12.73], [3.578, 0.674, 15.949], [0.198, 7.026, 14.147], [4.606, 2.17, 18.239], [3.776, 6.142, 11.213], [6.477, 6.023, 17.606], [1.539, 8.823, 15.229], [9.668, 1.972, 14.476], [0.517, 2.313, 15.541], [8.859, 7.6, 17.424], [0.657, 3.743, 16.629], [6.452, 8.305, 19.224], [3.363, 6.882, 15.638], [7.277, 8.732, 10.907], [9.328, 5.253, 18.115], [10.315, 0.3, 18.276], [8.794, 6.291, 15.36], [0.031, 3.696, 18.538], [8.971, 7.988, 12.476]]}, "structure_after_r2SCAN": {"cell_angstrom": [10.5, 10.5, 29.0], "elements": "Si Si O O Si O Si O O O O O Si O O O Si O O O O Si O O Si O O O O O Si O O O O O O Si O O Si O O O Si O O O O O O Si O Si O O O Si O Si Si O Si Si Si Si Si O Si O Si O O O O Hf O Hf O O Hf O O Hf Hf Hf O Hf Hf O Hf O O O O O O O O Hf Hf O O O Hf Hf O Hf O O O O O Hf O O Hf Hf O O O Hf O O O O O Hf O O O Hf Hf O O O O Hf Hf Hf O O O O Ta Ta Al O O Ta O Ta O O O O O O O Al O O O O O O Ta O Ta O", "tags": "11101100101010010100111100111001100011101110011100100000011110100000011022212222111112112111122221212221221222112112221111211121112221221121212111111111111111111111111111", "positions_angstrom": [[8.928, 8.604, 10.92], [0.636, 4.453, 11.509], [9.805, 9.906, 11.043], [8.092, 8.083, 7.531], [0.202, 2.809, 8.854], [2.092, 5.161, 14.432], [3.524, 4.917, 7.556], [3.116, 3.634, 6.612], [1.587, 10.365, 9.948], [4.098, 6.416, 5.064], [4.312, 3.407, 11.096], [0.769, 2.7, 5.635], [0.358, 0.542, 10.727], [2.774, 8.664, 6.034], [2.64, 6.227, 7.197], [7.62, 1.228, 9.438], [5.498, 5.743, 5.697], [0.449, 4.008, 9.943], [1.29, 6.825, 5.109], [4.812, 10.078, 5.628], [3.41, 8.53, 10.116], [4.376, 4.842, 10.36], [9.515, 7.701, 9.741], [3.874, 0.647, 10.594], [6.309, 0.128, 5.823], [5.06, 5.32, 7.203], [7.054, 6.544, 13.418], [2.037, 3.926, 12.147], [3.386, 4.635, 9.107], [6.863, 2.955, 7.266], [2.055, 2.389, 6.592], [5.202, 2.162, 9.008], [0.624, 0.962, 16.627], [10.346, 6.828, 7.45], [1.585, 2.335, 8.15], [8.13, 5.674, 8.544], [0.576, 1.35, 12.137], [7.566, 2.03, 10.847], [6.112, 1.687, 11.476], [6.619, 6.899, 5.641], [9.83, 2.145, 12.878], [10.167, 1.575, 9.71], [5.869, 5.298, 9.952], [3.594, 10.123, 8.064], [2.75, 7.057, 5.804], [9.952, 3.774, 12.518], [7.75, 3.527, 10.256], [8.153, 5.8, 11.232], [6.418, 1.572, 5.063], [9.166, 7.465, 5.209], [8.52, 1.66, 12.07], [3.431, 10.082, 6.457], [10.021, 4.987, 5.698], [7.791, 7.989, 5.923], [2.642, 0.963, 6.093], [6.151, 4.342, 5.089], [6.517, 0.387, 7.408], [3.68, 7.648, 11.426], [2.56, 7.896, 12.593], [3.138, 10.06, 9.627], [4.807, 1.962, 10.573], [9.66, 3.036, 7.619], [7.486, 5.096, 9.969], [9.029, 7.041, 8.37], [10.364, 6.546, 5.839], [6.956, 3.012, 5.633], [6.589, 1.735, 8.293], [8.534, 3.008, 5.236], [9.867, 3.431, 6.044], [6.074, 3.6, 16.44], [2.56, 3.698, 13.68], [7.341, 9.453, 5.37], [5.754, 7.505, 23.905], [8.147, 9.254, 21.898], [2.947, 0.504, 23.852], [5.207, 4.159, 18.024], [5.426, 2.254, 22.094], [9.564, 0.5, 22.383], [5.754, 0.505, 23.905], [2.897, 9.255, 21.895], [7.208, 9.984, 15.817], [4.078, 7.508, 20.21], [1.531, 7.62, 19.761], [3.134, 2.102, 19.623], [4.68, 2.34, 15.66], [6.898, 9.254, 23.482], [9.249, 7.81, 20.142], [7.839, 2.336, 19.831], [4.312, 7.504, 22.378], [6.561, 3.662, 19.411], [2.865, 9.206, 19.813], [6.784, 9.459, 13.958], [1.266, 2.6, 19.078], [5.426, 5.754, 22.093], [2.896, 2.255, 21.896], [0.505, 0.501, 23.908], [2.896, 5.757, 21.896], [6.942, 0.607, 20.056], [8.195, 4.005, 23.857], [9.066, 6.036, 13.0], [1.65, 5.751, 23.483], [5.754, 4.005, 23.907], [0.175, 9.253, 22.095], [3.812, 5.986, 18.067], [6.899, 5.753, 23.483], [1.65, 2.252, 23.483], [0.319, 5.972, 11.83], [6.899, 2.253, 23.483], [0.504, 4.002, 23.911], [2.945, 4.004, 23.851], [5.896, 8.59, 16.477], [1.186, 5.268, 18.816], [8.146, 2.255, 21.899], [2.813, 5.93, 19.868], [1.772, 0.102, 18.783], [2.946, 7.504, 23.854], [9.562, 7.502, 22.383], [4.313, 4.005, 22.379], [3.94, 0.382, 20.306], [4.098, 3.292, 13.958], [0.221, 9.037, 17.612], [-0.152, 7.066, 18.667], [0.174, 5.752, 22.096], [6.275, 1.101, 15.657], [1.712, 2.574, 14.418], [9.118, 9.468, 15.271], [0.174, 2.252, 22.098], [2.261, 5.296, 16.572], [3.748, 4.065, 20.106], [9.475, 3.722, 20.232], [0.506, 7.502, 23.908], [1.651, 9.251, 23.482], [9.562, 4.002, 22.384], [3.539, 8.83, 17.884], [8.196, 7.504, 23.858], [8.196, 0.503, 23.856], [0.778, 6.75, 16.766], [2.231, 10.018, 16.7], [4.314, 0.505, 22.38], [7.84, 9.394, 19.783], [5.425, 9.255, 22.092], [9.646, 0.343, 20.104], [8.146, 5.756, 21.898], [9.183, 2.189, 18.135], [2.046, 7.25, 14.247], [5.185, 7.641, 17.858], [8.014, 6.046, 16.941], [5.011, 8.148, 12.145], [8.392, 10.19, 17.873], [9.95, 7.915, 15.79], [3.49, 3.829, 16.624], [6.804, 8.187, 12.647], [3.452, 0.701, 15.929], [0.152, 7.016, 14.148], [4.421, 2.222, 18.204], [3.731, 6.057, 11.217], [6.33, 6.062, 17.524], [1.435, 8.84, 15.211], [9.626, 2.018, 14.456], [0.45, 2.37, 15.536], [8.733, 7.629, 17.367], [0.547, 3.8, 16.617], [6.282, 8.35, 19.146], [3.278, 6.934, 15.624], [7.332, 8.852, 10.864], [9.168, 5.286, 18.079], [10.164, 0.351, 18.248], [8.736, 6.294, 15.329], [-0.135, 3.743, 18.516], [8.945, 7.986, 12.456]]}, "run_times": ["melt and quench of 2 cells with the learned potential PET-MAD, 64 runs (170 atoms): 2,696 to 5,265 s each on 4 vCPUs (AMD EPYC, Intel Xeon).", "r²SCAN relaxation, 128 runs (170 atoms): 122 to 1,030 s each on 16 vCPUs (AMD EPYC, Intel Xeon).", "HSE06 single point, 4 runs (170 atoms): 577 to 1,175 s each on 16 vCPUs (Intel Xeon)."]}